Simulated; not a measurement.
{"material": "amorphous SiO₂/largely crystalline HfO₂ with an oxide layer of 50% Ba and 50% Y", "family": "dipole layers between amorphous silica and largely crystalline hafnia", "design": {"dopant": "Y", "codopant": "Ba", "share": 50}, "added_cations_1e14_per_cm2": {"Ba": 3.63, "Y": 3.63}, "method": "Learned potentials made this structure. NEP89 quenched the two films, and PET-MAD relaxed them, and then, with every mass set to 25 u, melted the middle of the stack at 5000 K, held it at 3200 K for 4.5 ps, cooled it to 1400 K in 9 ps and then to 100 K, and relaxed it. r²SCAN at 500 eV (PAW, Γ point, dipole correction) then relaxed it for up to 12 steps, towards 0.12 eV/Å. Atoms tagged 0 stayed where the potentials put them, and those tagged 2 moved as one body. The undoped stacks' and crystalline oxides' values were calculated beforehand in the DFT code, with the same PAW files. A threshold shift is the vacuum step of a blank, which is the same stack with a layer of HfO₂, less this stack's.", "check_against_measurements": "This method missed its check: for six elements, differences between mean shifts were 0.32 V off, where 0.25 was allowed and predicting no change gives 0.44. That supports a large change's direction, and not its size. The other quantities are unchecked. No measured shift was compared for Ba. Measured with Y alone, in other stacks: −0.14 V for 0.1 nm of its oxide, and −0.22 V for 0.7 nm (Zheng et al., IEEE Transactions on Electron Devices, 2022).", "limits": "There is no silicon channel, gate metal or fixed charge, and the layer was put at the interface by hand. The potentials have no explicit long-range electrostatics. PET-MAD's energies favour large dipoles more than r²SCAN's do, so it probably exaggerates differences between layers. The slab's free faces can set its gap. The melt's height is fixed by an assumed volume for each oxide, which the added thickness mostly repeats.", "note": "This is one small glass. Its step scatters from glass to glass by 0.6 to 1.2 V, depending on the layer, so only the mean of many is a prediction. A state's shares are as the DFT code divides it among the atoms, and another division would give other shares.", "zero_of_the_shifts": "The blank only adds HfO₂ to HfO₂, which should shift nothing, yet its vacuum step lies 0.26 ± 0.05 V from that of the stack with no layer, for an unknown cause. So the zero of these shifts is unsure by about that much, and those from the blank were mostly more negative than the measured ones.", "threshold_shift_of_all_cells_V": {"mean": -1.091, "standard_error": 0.063, "cells": 128, "mean_from_the_stack_with_no_layer": -0.827}, "r2SCAN": {"vacuum_step_hafnia_less_silica_eV": -1.273, "slab_gap_eV": 3.324, "highest_filled_state_shares": {"O": 0.9, "Si": 0.04, "Hf": 0.0, "Ba": 0.05, "Y": 0.0}, "lowest_empty_state_shares": {"O": 0.39, "Si": 0.0, "Hf": 0.61, "Ba": 0.0, "Y": 0.0}, "threshold_shift_V": -0.32, "largest_force_left_eV_per_angstrom": 0.077, "dopants": {"Ba": {"effective_coordination_number": 5.12, "oxygen_bond_angstrom": 2.681, "share_of_its_oxygens_on_Si": 0.67, "share_of_its_oxygens_on_Hf": 0.43}, "Y": {"effective_coordination_number": 5.24, "oxygen_bond_angstrom": 2.228, "share_of_its_oxygens_on_Si": 0.26, "share_of_its_oxygens_on_Hf": 0.79}}, "Si_O_Si_bridges": 42, "oxygens_on_one_Si": 12, "O_O_bonds": 0}, "structure_from_the_learned_potentials": {"cell_angstrom": [10.5, 10.5, 30.0], "elements": "O O O Si O O Si O O Si Si Si O O Si Si O Si O Si O Si Si Si O O Si O Si O O O Si Si O O Si O O Si O O Si O O O O O O O O O O Si O Si Si O O Si O O O O O O O O Si O O O O O O O Hf Hf Hf Hf Hf Hf O Hf O Hf O O O O Hf O Hf O O O Hf O O Hf O O O O O O Hf Hf O O O O Hf Hf O O O O O O O O O O Hf O O O O O Hf Hf Hf Hf O Hf O Hf O O O O O Hf O O Ba O Y O Ba O O Ba Ba O O O Y Y O Y", "tags": "100100001000001110111101111100100010100001000010111100110001100001110101211222212111111212221122221122111111212121212111212221212211222212121221111111111111111111", "positions_angstrom": [[1.028, 9.482, 13.351], [1.394, 6.51, 7.733], [8.62, 4.161, 5.475], [1.172, 6.163, 11.056], [8.257, 10.079, 9.015], [5.277, 7.773, 5.947], [3.845, 8.242, 6.515], [9.301, 0.424, 6.914], [4.895, 8.476, 10.36], [4.896, 7.31, 9.226], [1.675, 0.043, 9.101], [8.517, 4.153, 8.603], [9.757, 8.275, 7.647], [2.667, 0.768, 8.064], [8.186, 9.787, 10.695], [6.992, 2.018, 11.269], [0.476, 5.422, 12.494], [6.628, 7.547, 6.801], [4.471, 5.943, 9.938], [10.214, 10.37, 13.016], [4.108, 2.385, 10.325], [5.751, 8.342, 11.762], [4.367, 3.67, 6.518], [4.258, 2.707, 11.944], [3.745, 8.435, 15.687], [8.239, 5.332, 12.733], [7.929, 4.543, 11.415], [0.11, 1.466, 12.975], [2.022, 5.938, 6.35], [6.277, 7.185, 8.368], [7.309, 8.498, 11.25], [3.202, 4.806, 6.384], [3.911, 0.792, 7.053], [8.727, 9.536, 7.564], [6.584, 2.386, 9.744], [3.847, 7.892, 8.119], [8.097, 4.911, 14.341], [3.892, 2.138, 6.095], [4.679, 3.568, 8.107], [0.535, 7.675, 8.453], [0.061, 2.708, 6.644], [8.257, 2.947, 11.638], [7.195, 4.681, 6.146], [7.486, 8.92, 6.733], [1.434, 8.998, 8.697], [0.747, 5.16, 5.633], [8.338, 3.281, 14.542], [3.81, 9.864, 6.272], [0.214, 7.097, 9.977], [7.301, 0.472, 11.326], [4.981, 9.322, 12.764], [9.583, 9.863, 11.542], [7.202, 4.192, 7.684], [10.064, 4.243, 6.295], [6.372, 4.673, 11.04], [5.03, 5.469, 11.376], [5.148, 2.332, 9.036], [7.341, 6.294, 6.084], [0.371, 0.977, 8.9], [0.491, 5.257, 14.158], [2.136, 0.153, 10.608], [2.702, 7.331, 5.761], [9.688, 4.899, 7.746], [8.979, 2.593, 8.72], [5.714, 4.137, 5.668], [1.67, 4.904, 10.26], [4.127, 4.373, 12.172], [8.642, 4.905, 10.019], [9.943, 1.676, 7.768], [3.252, 1.942, 12.874], [5.21, 1.019, 8.049], [5.797, 2.267, 12.344], [9.962, 0.95, 24.525], [6.325, 6.963, 16.976], [1.54, 1.846, 19.094], [1.213, 3.343, 22.509], [2.966, 4.76, 22.99], [1.213, 2.098, 24.097], [8.219, 7.342, 24.1], [9.958, 5.972, 19.224], [6.465, 4.762, 22.989], [8.185, 3.464, 20.402], [2.932, 4.23, 20.586], [8.253, 8.571, 20.32], [1.201, 6.937, 18.698], [9.79, 2.025, 14.77], [6.516, 4.577, 20.959], [8.224, 8.592, 22.517], [2.907, 9.751, 20.826], [1.215, 5.871, 22.71], [9.966, 10.007, 23.003], [1.216, 8.592, 22.516], [0.998, 3.249, 20.383], [10.016, 7.286, 20.705], [9.969, 8.639, 24.479], [2.964, 8.641, 24.473], [8.214, 2.096, 24.095], [2.962, 3.393, 24.465], [6.678, 5.293, 14.868], [5.074, 8.482, 17.071], [9.963, 3.392, 24.47], [4.714, 0.622, 22.706], [10.045, 9.783, 20.8], [2.95, 4.787, 17.108], [6.394, 7.325, 20.216], [9.98, 4.64, 20.879], [4.54, 8.28, 20.427], [2.937, 5.656, 18.869], [4.716, 5.875, 22.702], [4.29, 1.639, 19.562], [6.462, 3.392, 24.461], [6.736, 2.327, 19.761], [2.962, 10.009, 22.999], [4.929, 3.347, 20.327], [2.969, 6.198, 24.518], [8.237, 4.707, 18.814], [8.216, 0.619, 22.71], [9.726, 2.166, 20.205], [4.488, 9.545, 18.792], [4.988, 4.673, 18.877], [2.964, 0.952, 24.521], [2.272, 7.216, 11.62], [1.212, 0.62, 22.712], [4.712, 3.348, 22.506], [6.464, 10.01, 22.998], [6.431, 9.758, 20.858], [6.466, 6.198, 24.517], [2.896, 7.123, 20.661], [8.22, 3.343, 22.508], [8.217, 5.872, 22.706], [2.931, 0.435, 18.693], [6.585, 6.051, 18.679], [4.713, 2.098, 24.091], [4.717, 7.345, 24.096], [9.965, 6.197, 24.522], [9.966, 4.758, 22.994], [8.228, 9.97, 18.857], [1.216, 7.344, 24.101], [4.316, 7.121, 18.568], [6.467, 8.64, 24.47], [2.967, 1.208, 16.877], [4.715, 8.597, 22.514], [6.462, 0.952, 24.519], [1.252, 8.406, 20.357], [0.711, 3.657, 14.731], [1.602, 6.209, 14.789], [4.256, 5.78, 14.927], [10.318, 1.698, 16.684], [1.654, 3.048, 16.918], [8.465, 7.222, 18.724], [4.823, 0.653, 14.705], [0.872, 4.382, 18.73], [9.512, 5.63, 14.84], [1.053, 2.755, 11.031], [1.101, 8.374, 15.848], [5.984, 10.221, 16.805], [1.296, 9.636, 18.62], [5.421, 6.786, 12.268], [10.078, 0.559, 18.783], [2.746, 9.182, 12.023], [9.251, 0.014, 14.341], [6.271, 0.412, 18.928]]}, "structure_after_r2SCAN": {"cell_angstrom": [10.5, 10.5, 30.0], "elements": "O O O Si O O Si O O Si Si Si O O Si Si O Si O Si O Si Si Si O O Si O Si O O O Si Si O O Si O O Si O O Si O O O O O O O O O O Si O Si Si O O Si O O O O O O O O Si O O O O O O O Hf Hf Hf Hf Hf Hf O Hf O Hf O O O O Hf O Hf O O O Hf O O Hf O O O O O O Hf Hf O O O O Hf Hf O O O O O O O O O O Hf O O O O O Hf Hf Hf Hf O Hf O Hf O O O O O Hf O O Ba O Y O Ba O O Ba Ba O O O Y Y O Y", "tags": "100100001000001110111101111100100010100001000010111100110001100001110101211222212111111212221122221122111111212121212111212221212211222212121221111111111111111111", "positions_angstrom": [[1.101, 9.593, 13.254], [1.394, 6.51, 7.733], [8.62, 4.161, 5.475], [1.186, 6.26, 11.031], [8.257, 10.079, 9.015], [5.277, 7.773, 5.947], [3.845, 8.242, 6.515], [9.301, 0.424, 6.914], [4.932, 8.498, 10.334], [4.896, 7.31, 9.226], [1.675, 0.043, 9.101], [8.517, 4.153, 8.603], [9.757, 8.275, 7.647], [2.667, 0.768, 8.064], [8.216, 9.811, 10.678], [6.984, 2.027, 11.26], [0.373, 5.618, 12.392], [6.628, 7.547, 6.801], [4.44, 5.956, 9.919], [10.287, 10.463, 12.903], [4.085, 2.437, 10.284], [5.811, 8.381, 11.722], [4.367, 3.67, 6.518], [4.222, 2.801, 11.879], [3.711, 8.908, 15.407], [8.122, 5.4, 12.709], [7.905, 4.573, 11.396], [0.145, 1.556, 12.786], [2.022, 5.938, 6.35], [6.277, 7.185, 8.368], [7.362, 8.511, 11.215], [3.202, 4.806, 6.384], [3.911, 0.792, 7.053], [8.727, 9.536, 7.564], [6.587, 2.368, 9.731], [3.847, 7.892, 8.119], [8.044, 4.975, 14.32], [3.892, 2.138, 6.095], [4.679, 3.568, 8.107], [0.535, 7.675, 8.453], [0.061, 2.708, 6.644], [8.222, 2.982, 11.65], [7.195, 4.681, 6.146], [7.486, 8.92, 6.733], [1.434, 8.998, 8.697], [0.747, 5.16, 5.633], [8.336, 3.353, 14.455], [3.81, 9.864, 6.272], [0.192, 7.123, 9.961], [7.341, 0.493, 11.346], [5.07, 9.372, 12.723], [9.629, 9.893, 11.478], [7.202, 4.192, 7.684], [10.064, 4.243, 6.295], [6.364, 4.689, 10.945], [5.052, 5.507, 11.334], [5.148, 2.332, 9.036], [7.341, 6.294, 6.084], [0.371, 0.977, 8.9], [0.426, 5.463, 14.039], [2.165, 0.177, 10.594], [2.702, 7.331, 5.761], [9.688, 4.899, 7.746], [8.979, 2.593, 8.72], [5.714, 4.137, 5.668], [1.757, 5.009, 10.266], [4.155, 4.447, 12.166], [8.664, 4.907, 10.016], [9.943, 1.676, 7.768], [3.151, 2.082, 12.762], [5.21, 1.019, 8.049], [5.745, 2.296, 12.287], [9.992, 1.545, 24.145], [6.301, 7.408, 16.58], [1.596, 2.358, 18.808], [1.243, 3.938, 22.129], [2.996, 5.355, 22.61], [1.243, 2.693, 23.717], [8.249, 7.937, 23.72], [9.982, 6.506, 18.84], [6.495, 5.356, 22.61], [8.216, 4.014, 20.028], [2.964, 4.782, 20.221], [8.262, 9.104, 19.946], [1.239, 7.443, 18.331], [9.845, 2.169, 14.578], [6.561, 5.155, 20.571], [8.254, 9.187, 22.138], [2.943, 10.317, 20.454], [1.245, 6.466, 22.33], [9.996, 10.601, 22.623], [1.246, 9.187, 22.137], [1.013, 3.801, 20.024], [10.034, 7.835, 20.313], [9.999, 9.234, 24.1], [2.994, 9.236, 24.093], [8.244, 2.69, 23.715], [2.992, 3.988, 24.085], [6.637, 5.271, 14.932], [5.082, 8.941, 16.745], [9.993, 3.986, 24.09], [4.744, 1.217, 22.326], [10.08, 10.329, 20.456], [2.998, 5.21, 16.828], [6.422, 7.877, 19.813], [9.999, 5.216, 20.505], [4.578, 8.823, 20.073], [2.977, 6.154, 18.534], [4.746, 6.47, 22.322], [4.342, 2.17, 19.22], [6.492, 3.987, 24.081], [6.77, 2.877, 19.393], [2.992, 10.604, 22.619], [4.977, 3.884, 19.962], [2.999, 6.793, 24.138], [8.283, 5.225, 18.419], [8.246, 1.214, 22.331], [9.759, 2.726, 19.867], [4.538, 10.069, 18.437], [5.023, 5.206, 18.519], [2.994, 1.547, 24.141], [2.301, 7.302, 11.593], [1.242, 1.215, 22.332], [4.742, 3.943, 22.127], [6.494, 10.604, 22.618], [6.458, 10.314, 20.48], [6.496, 6.793, 24.138], [2.923, 7.674, 20.328], [8.25, 3.938, 22.129], [8.247, 6.466, 22.326], [2.974, 0.944, 18.406], [6.639, 6.547, 18.299], [4.743, 2.693, 23.711], [4.747, 7.94, 23.716], [9.995, 6.791, 24.142], [9.996, 5.353, 22.615], [8.264, 10.49, 18.508], [1.246, 7.938, 23.721], [4.318, 7.64, 18.232], [6.497, 9.235, 24.09], [3.034, 1.705, 16.589], [4.745, 9.192, 22.134], [6.492, 1.547, 24.139], [1.284, 8.928, 20.007], [0.706, 3.853, 14.5], [1.508, 6.432, 14.686], [4.292, 6.156, 14.755], [10.412, 2.001, 16.463], [1.682, 3.489, 16.622], [8.48, 7.749, 18.338], [4.719, 0.972, 14.536], [0.871, 4.889, 18.362], [9.447, 5.745, 14.769], [1.083, 2.838, 10.873], [1.019, 8.682, 15.722], [6.065, 10.634, 16.476], [1.34, 10.136, 18.294], [5.48, 6.818, 12.213], [10.127, 1.06, 18.507], [2.837, 9.247, 12.017], [9.374, 0.116, 14.258], [6.313, 0.956, 18.536]]}, "run_times": ["melt and quench of 2 cells with the learned potential PET-MAD, 64 runs (162 atoms): 2,029 to 4,530 s each on 4 vCPUs (AMD EPYC, Intel Xeon).", "r²SCAN relaxation, 128 runs (162 atoms): 105 to 1,453 s each on 16 vCPUs (AMD EPYC, Intel Xeon).", "HSE06 single point, 4 runs (162 atoms): 361 to 460 s each on 16 vCPUs (AMD EPYC)."]}